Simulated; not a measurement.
{"formula": "Hf3Mo2Pt", "space_group": "P-3m1", "property": "plasma frequency and Fermi velocity", "method": {"name": "r²SCAN", "program": "The DFT code and BoltzTraP2 26.3.1", "known_error": "In our tests on 28 metals, its plasma frequencies missed the measured ones by 13% in the median and were mostly too high, most of all in the magnets Fe and FeSn, at 1.7 and 2.6 times the measured."}, "notes": ["BoltzTraP2 interpolated the bands from 1588 irreducible k-points. The sums over the Fermi surface are at 300 K, without spin–orbit coupling. The plasma frequency is Drude's, unscreened. All electrons are taken to have one mean free path λ, which isn't calculated. Correlations that make electrons heavier are left out."], "structure": {"cell": {"a": 4.672, "c": 5.68}, "sites": [["Hf", "1a", 0, 0, 0], ["Hf", "2d", "1/3", "2/3", 0.3293], ["Mo", "2d", "1/3", "2/3", 0.8363], ["Pt", "1b", 0, 0, 0.5]], "relaxed_in": "r²SCAN", "starting_structure": "a calculated one from the Alexandria database"}, "values": {"plasma_frequency_eV": 4.46, "rms_fermi_velocity_1e5_m_per_s": 4.37, "resistivity_times_mean_free_path_1e-16_ohm_m2": 11.9, "lowest_plasma_frequency_eV": 4.11, "highest_plasma_frequency_eV": 4.62, "resistivity_times_mean_free_path_along_best_axis_1e-16_ohm_m2": 11.1, "resistivity_times_mean_free_path_along_worst_axis_1e-16_ohm_m2": 13.7}, "ground_state": {"method": "r²SCAN", "program": "dft", "energy_above_hull_meV_per_atom": 64, "magnetic_order": "none"}, "notes_on_the_results": {"notes": ["The plasma frequency is 4.62 eV in the ab plane and 4.11 along c, with a root mean square of 4.46. On their own k-mesh, these sums have 0.71 states per eV and atom at the Fermi level.", "The resistivity times λ is 11.1 × 10⁻¹⁶ Ω m² in the ab plane and 13.7 along c, with a harmonic mean of 11.9."]}, "run_times": {"this_property": ["r²SCAN single point with band energies, 2 runs (6 atoms, 525 k-points): 13 s (bands at 94 k-points) and 21 s (bands at 231 k-points) on 4 vCPUs (AMD EPYC).", "r²SCAN single point with band energies, 5 runs (6 atoms, 525 k-points): from 9 s (bands at 320 k-points) to 15 s (bands at 1,588 k-points) on 16 vCPUs (AMD EPYC), summing to 55 s.", "BoltzTraP2, band interpolation and Boltzmann transport, 4 runs (6 atoms, 5 bands): from 5 s (94 irreducible k-points) to 16 s (1,588 irreducible k-points) on 4 vCPUs (Intel Xeon), summing to 33 s.", "Together these used 19 vCPU-minutes."]}}